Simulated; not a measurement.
{"material": "amorphous SiO₂/largely crystalline HfO₂ with an oxide layer of 75% Dy and 25% Sr", "family": "dipole layers between amorphous silica and largely crystalline hafnia", "design": {"dopant": "Dy", "codopant": "Sr", "share": 25}, "added_cations_1e14_per_cm2": {"Dy": 5.44, "Sr": 1.81}, "method": "Learned potentials made this structure. NEP89 quenched the two films, and PET-MAD relaxed them, and then, with every mass set to 25 u, melted the middle of the stack at 5000 K, held it at 3200 K for 4.5 ps, cooled it to 1400 K in 9 ps and then to 100 K, and relaxed it. r²SCAN in our DFT code at 500 eV (PAW, Γ point, dipole correction) then relaxed it for up to 12 steps, towards 0.12 eV/Å. Atoms tagged 0 stayed where the potentials put them, and those tagged 2 moved as one body. The undoped stacks' and crystalline oxides' values were calculated beforehand in our DFT code, with the same PAW files. A threshold shift is the vacuum step of a blank, which is the same stack with a layer of HfO₂, less this stack's. The learned potential is poor for open 4f shells, so it melted Y in place of Dy, and only the DFT relaxation tells the two apart. There Dy is trivalent, with its 4f electrons held in the core, so their levels are left out of the gap.", "check_against_measurements": "This method missed its check: for six elements, differences between mean shifts were 0.32 V off, where 0.25 was allowed and predicting no change gives 0.44. That supports a large change's direction, and not its size. The other quantities are unchecked. Measured with Dy alone, in other stacks: about −0.25 V from a 1 nm cap, of which an unknown share reached the interface (Van Elshocht et al., Journal of Vacuum Science and Technology B 27, 209, 2009). Measured with Sr alone, in other stacks: the most negative of five caps of unknown dose (Kirsch et al., Applied Physics Letters, 2008), whose shifts were 0.25 to 0.6 V in size (Sivasubramani et al., VLSI Symposium 2007).", "limits": "There is no silicon channel, gate metal or fixed charge, and the layer was put at the interface by hand. The potentials have no explicit long-range electrostatics. PET-MAD's energies favour large dipoles more than r²SCAN's do, so it probably exaggerates differences between layers. The slab's free faces can set its gap. The melt's height is fixed by an assumed volume for each oxide, which the added thickness mostly repeats.", "note": "This is one small glass. Its step scatters from glass to glass by 0.6 to 1.2 V, depending on the layer, so only the mean of many is a prediction. A state's shares are as our DFT code divides it among the atoms, and another division would give other shares.", "caution": "Some of these results are doubtful; see the notes after them.", "zero_of_the_shifts": "The blank only adds HfO₂ to HfO₂, which should shift nothing, yet its vacuum step lies 0.26 ± 0.05 V from that of the stack with no layer, for an unknown cause. So the zero of these shifts is unsure by about that much, and those from the blank were mostly more negative than the measured ones.", "threshold_shift_of_all_cells_V": {"mean": -0.654, "standard_error": 0.077, "cells": 128, "mean_from_the_stack_with_no_layer": -0.39}, "r2SCAN": {"vacuum_step_hafnia_less_silica_eV": 0.391, "slab_gap_eV": 3.716, "highest_filled_state_shares": {"Si": 0.0, "O": 0.95, "Hf": 0.05, "Sr": 0.0, "Dy": 0.0}, "lowest_empty_state_shares": {"Si": 0.11, "O": 0.67, "Hf": 0.11, "Sr": 0.02, "Dy": 0.09}, "threshold_shift_V": -1.353, "largest_force_left_eV_per_angstrom": 0.112, "dopants": {"Dy": {"effective_coordination_number": 4.97, "oxygen_bond_angstrom": 2.239, "share_of_its_oxygens_on_Si": 0.54, "share_of_its_oxygens_on_Hf": 0.54}, "Sr": {"effective_coordination_number": 6.1, "oxygen_bond_angstrom": 2.554, "share_of_its_oxygens_on_Si": 0.29, "share_of_its_oxygens_on_Hf": 0.79}}, "Si_O_Si_bridges": 41, "oxygens_on_one_Si": 14, "O_O_bonds": 0}, "structure_from_the_learned_potentials": {"cell_angstrom": [10.5, 10.5, 29.0], "elements": "Si O Si O O Si Si O Si O O O O Si O Si O O O O Si O Si O O Si Si Si O O O O Si O O Si O O O Si O O O Si O Si O O O O O O O Si Si O O O O O O O Si Si Si O Si O O Si O O Hf Hf Hf Hf Hf O O O Hf Hf O Hf Hf O O O O O O Hf O O O O O O Hf Hf O Hf O O O O O O Hf O O O Hf O Hf O Hf Hf O O O O O Hf O Hf O O O O O Hf Hf O Hf Hf O O O O O O O O O O Sr O Dy O O Dy O Sr Dy O Dy O O O Dy O Dy", "tags": "1111001010010000000001011110000101010010101000101011001100011111111100112221222221112211211212121111121211121212221211212212121212211221211121221111111111111111111", "positions_angstrom": [[7.239, 4.816, 8.998], [7.953, 4.109, 12.116], [8.411, 10.417, 11.838], [9.481, 1.035, 12.455], [0.617, 8.298, 5.677], [5.634, 7.336, 8.357], [6.316, 3.948, 11.694], [6.863, 6.361, 8.807], [10.036, 7.683, 11.177], [8.092, 10.269, 7.753], [0.619, 5.64, 5.812], [5.143, 7.938, 9.752], [3.835, 1.949, 5.186], [0.667, 4.243, 6.642], [4.625, 6.351, 7.531], [8.202, 0.136, 6.158], [4.425, 3.103, 7.428], [7.179, 9.641, 5.346], [0.771, 4.534, 8.241], [8.822, 2.155, 8.387], [4.677, 1.736, 8.266], [6.172, 4.246, 10.089], [8.435, 2.931, 7.02], [2.786, 8.898, 9.192], [5.704, 5.096, 12.689], [2.377, 6.431, 11.616], [3.282, 0.92, 10.75], [1.352, 7.004, 6.272], [7.817, 1.752, 6.036], [5.42, 7.312, 5.185], [9.778, 3.491, 6.32], [10.269, 6.532, 9.945], [3.579, 0.453, 5.829], [1.036, 2.518, 14.107], [2.006, 3.444, 6.21], [3.869, 8.655, 10.371], [9.753, 10.49, 5.678], [1.272, 7.04, 7.906], [3.312, 7.756, 11.586], [5.799, 8.831, 5.751], [3.014, 1.551, 12.181], [2.869, 7.014, 5.724], [1.744, 0.543, 10.139], [7.788, 0.97, 8.801], [6.238, 1.427, 8.59], [0.658, 9.84, 6.174], [8.676, 4.644, 9.7], [2.009, 0.063, 5.62], [10.492, 4.041, 11.599], [0.725, 9.852, 7.783], [8.105, 0.414, 10.288], [9.038, 8.847, 11.849], [3.978, 0.544, 7.407], [3.627, 3.347, 6.032], [0.886, 7.008, 14.134], [0.407, 8.844, 10.307], [5.976, 8.555, 7.344], [4.214, 4.76, 5.433], [7.401, 4.099, 7.543], [2.935, 5.293, 12.537], [0.928, 7.134, 12.341], [3.906, 1.916, 9.665], [9.173, 4.847, 11.221], [0.975, 5.948, 9.041], [9.635, 2.42, 16.984], [5.823, 2.481, 11.951], [1.336, 9.64, 9.281], [8.978, 6.41, 11.823], [4.566, 9.791, 5.268], [4.319, 6.324, 5.928], [7.08, 10.35, 12.73], [2.186, 5.881, 10.112], [6.74, 4.316, 22.283], [9.327, 2.563, 23.382], [4.077, 9.565, 23.374], [4.184, 5.471, 14.147], [9.329, 9.562, 23.379], [8.18, 0.816, 23.807], [5.331, 6.064, 21.799], [2.609, 6.065, 21.994], [1.493, 4.316, 22.286], [3.988, 4.877, 18.148], [6.728, 4.153, 20.144], [1.976, 2.577, 19.161], [9.326, 6.061, 23.381], [5.371, 4.318, 23.758], [7.363, 5.619, 17.309], [1.101, 4.216, 20.061], [0.12, 7.818, 23.748], [0.189, 2.133, 18.177], [6.952, 2.034, 14.71], [1.493, 7.816, 22.278], [10.037, 3.828, 16.225], [8.179, 4.316, 23.81], [9.192, 9.862, 18.812], [0.12, 4.311, 23.756], [7.05, 8.644, 17.458], [5.546, 6.968, 14.515], [3.846, 10.33, 17.468], [9.194, 5.724, 16.266], [5.636, 0.218, 18.228], [6.742, 7.81, 22.28], [1.845, 9.582, 17.92], [2.606, 2.568, 21.998], [6.908, 1.003, 20.18], [1.075, 7.846, 20.094], [3.511, 1.194, 19.03], [0.082, 2.558, 21.8], [5.246, 2.161, 19.563], [7.861, 6.062, 21.988], [7.057, 7.866, 20.124], [5.327, 2.574, 21.798], [6.743, 0.816, 22.28], [2.606, 9.566, 21.986], [0.537, 9.693, 19.52], [5.369, 0.817, 23.747], [2.56, 2.544, 15.399], [7.181, 9.65, 19.178], [8.18, 7.808, 23.807], [8.146, 2.664, 17.58], [7.856, 2.567, 21.993], [2.93, 7.819, 23.805], [1.256, 0.888, 20.188], [4.077, 2.567, 23.384], [9.129, 5.448, 19.269], [1.491, 0.815, 22.28], [4.68, 5.334, 16.214], [2.93, 0.814, 23.806], [5.32, 6.339, 18.518], [0.079, 9.567, 21.794], [5.371, 7.816, 23.751], [5.992, 7.172, 16.558], [7.151, 5.938, 19.397], [2.929, 4.319, 23.815], [4.078, 6.066, 23.384], [0.523, 6.035, 19.391], [5.329, 9.561, 21.791], [4.216, 8.438, 16.824], [7.921, 4.621, 14.857], [5.314, 3.193, 17.903], [0.086, 6.061, 21.801], [2.52, 3.308, 17.252], [0.12, 0.81, 23.754], [7.853, 9.563, 21.998], [8.007, 7.282, 15.465], [2.352, 6.478, 14.721], [8.978, 2.932, 19.885], [2.324, 6.01, 18.247], [5.511, 1.137, 13.451], [3.686, 3.661, 19.731], [10.169, 6.004, 14.418], [7.505, 6.326, 13.582], [3.564, 0.845, 15.757], [9.171, 9.363, 16.162], [0.884, 2.124, 12.013], [4.239, 10.116, 10.972], [6.543, 3.524, 16.234], [4.064, 3.438, 14.535], [10.481, 6.857, 17.412], [9.593, 1.285, 15.831], [9.015, 2.683, 14.167], [0.706, 8.376, 14.959], [2.077, 7.621, 16.754]]}, "structure_after_r2SCAN": {"cell_angstrom": [10.5, 10.5, 29.0], "elements": "Si O Si O O Si Si O Si O O O O Si O Si O O O O Si O Si O O Si Si Si O O O O Si O O Si O O O Si O O O Si O Si O O O O O O O Si Si O O O O O O O Si Si Si O Si O O Si O O Hf Hf Hf Hf Hf O O O Hf Hf O Hf Hf O O O O O O Hf O O O O O O Hf Hf O Hf O O O O O O Hf O O O Hf O Hf O Hf Hf O O O O O Hf O Hf O O O O O Hf Hf O Hf Hf O O O O O O O O O O Sr O Dy O O Dy O Sr Dy O Dy O O O Dy O Dy", "tags": "1111001010010000000001011110000101010010101000101011001100011111111100112221222221112211211212121111121211121212221211212212121212211221211121221111111111111111111", "positions_angstrom": [[7.184, 4.8, 8.99], [7.726, 4.07, 12.072], [8.284, 10.354, 11.812], [9.33, 0.967, 12.442], [0.617, 8.298, 5.677], [5.634, 7.336, 8.357], [6.106, 3.875, 11.608], [6.863, 6.361, 8.807], [9.893, 7.639, 11.112], [8.092, 10.269, 7.753], [0.619, 5.64, 5.812], [5.088, 7.915, 9.752], [3.835, 1.949, 5.186], [0.667, 4.243, 6.642], [4.625, 6.351, 7.531], [8.202, 0.136, 6.158], [4.425, 3.103, 7.428], [7.179, 9.641, 5.346], [0.771, 4.534, 8.241], [8.822, 2.155, 8.387], [4.677, 1.736, 8.266], [6.05, 4.228, 10.002], [8.435, 2.931, 7.02], [2.722, 8.848, 9.21], [5.434, 5.0, 12.571], [2.206, 6.399, 11.608], [3.203, 0.897, 10.733], [1.352, 7.004, 6.272], [7.817, 1.752, 6.036], [5.42, 7.312, 5.185], [9.778, 3.491, 6.32], [10.123, 6.566, 9.825], [3.579, 0.453, 5.829], [0.825, 2.429, 14.068], [2.006, 3.444, 6.21], [3.794, 8.599, 10.393], [9.753, 10.49, 5.678], [1.272, 7.04, 7.906], [3.21, 7.682, 11.592], [5.799, 8.831, 5.751], [2.909, 1.525, 12.162], [2.869, 7.014, 5.724], [1.682, 0.515, 10.113], [7.788, 0.97, 8.801], [6.238, 1.427, 8.59], [0.658, 9.84, 6.174], [8.602, 4.571, 9.708], [2.009, 0.063, 5.62], [10.291, 3.955, 11.679], [0.725, 9.852, 7.783], [8.056, 0.385, 10.265], [8.901, 8.793, 11.781], [3.978, 0.544, 7.407], [3.627, 3.347, 6.032], [0.571, 6.88, 14.064], [0.318, 8.828, 10.301], [5.976, 8.555, 7.344], [4.214, 4.76, 5.433], [7.401, 4.099, 7.543], [2.671, 5.185, 12.473], [0.739, 7.077, 12.278], [3.866, 1.866, 9.646], [8.999, 4.77, 11.254], [0.874, 5.964, 9.019], [9.221, 2.3, 16.828], [5.676, 2.38, 11.807], [1.278, 9.603, 9.293], [8.818, 6.356, 11.738], [4.566, 9.791, 5.268], [4.319, 6.324, 5.928], [6.916, 10.263, 12.639], [2.057, 5.886, 10.097], [6.225, 4.151, 22.108], [8.813, 2.398, 23.207], [3.562, 9.4, 23.2], [3.906, 5.357, 14.065], [8.815, 9.397, 23.204], [7.666, 0.651, 23.632], [4.816, 5.898, 21.624], [2.094, 5.9, 21.819], [0.979, 4.151, 22.111], [3.563, 4.746, 18.033], [6.238, 3.975, 19.953], [1.533, 2.431, 19.038], [8.812, 5.896, 23.206], [4.856, 4.153, 23.583], [6.928, 5.498, 17.16], [0.648, 4.061, 19.915], [-0.394, 7.652, 23.573], [-0.242, 2.034, 18.032], [6.689, 1.968, 14.551], [0.979, 7.651, 22.103], [9.584, 3.717, 16.063], [7.664, 4.151, 23.635], [8.752, 9.739, 18.674], [-0.395, 4.146, 23.581], [6.642, 8.552, 17.304], [5.219, 6.879, 14.384], [3.411, 10.174, 17.366], [8.775, 5.636, 16.174], [5.186, 0.044, 18.114], [6.228, 7.645, 22.105], [1.424, 9.423, 17.802], [2.092, 2.402, 21.823], [6.473, 0.868, 20.009], [0.609, 7.68, 19.944], [3.066, 1.07, 18.88], [-0.433, 2.393, 21.625], [4.808, 2.042, 19.392], [7.346, 5.896, 21.813], [6.614, 7.703, 19.956], [4.813, 2.408, 21.624], [6.229, 0.65, 22.105], [2.092, 9.401, 21.812], [0.082, 9.529, 19.386], [4.855, 0.652, 23.572], [2.352, 2.438, 15.319], [6.747, 9.504, 19.052], [7.666, 7.643, 23.632], [7.712, 2.515, 17.388], [7.341, 2.402, 21.818], [2.415, 7.654, 23.63], [0.786, 0.732, 20.016], [3.562, 2.402, 23.209], [8.684, 5.265, 19.06], [0.976, 0.65, 22.105], [4.263, 5.27, 16.105], [2.415, 0.649, 23.631], [4.9, 6.209, 18.393], [-0.436, 9.402, 21.619], [4.856, 7.651, 23.576], [5.582, 7.076, 16.45], [6.716, 5.771, 19.262], [2.415, 4.154, 23.64], [3.564, 5.901, 23.209], [0.073, 5.872, 19.255], [4.815, 9.396, 21.616], [3.81, 8.292, 16.701], [7.533, 4.576, 14.721], [4.856, 3.05, 17.708], [-0.429, 5.896, 21.626], [2.112, 3.197, 17.126], [-0.394, 0.645, 23.579], [7.338, 9.398, 21.823], [7.667, 7.198, 15.35], [2.025, 6.336, 14.642], [8.485, 2.714, 19.72], [1.886, 5.852, 18.14], [5.291, 1.03, 13.318], [3.254, 3.528, 19.593], [9.83, 5.901, 14.31], [7.211, 6.275, 13.461], [3.217, 0.699, 15.662], [8.823, 9.269, 16.047], [0.733, 2.041, 12.018], [4.134, 10.071, 11.0], [6.134, 3.432, 16.063], [3.912, 3.306, 14.481], [10.066, 6.757, 17.3], [9.242, 1.179, 15.666], [8.731, 2.667, 14.062], [0.383, 8.258, 14.864], [1.684, 7.476, 16.677]]}, "notes_on_the_results": {"known_limit": "Where our DFT code holds a lanthanide's 4f shell in the core, it uses pslibrary's PAW files with an added f projector. That projector was set by agreement with VASP, so a repeat in VASP isn't wholly independent. "}, "run_times": ["melt and quench of 2 cells with the learned potential PET-MAD, 64 runs (163 atoms): 3,008 to 5,317 s each on 4 vCPUs (AMD EPYC, Intel Xeon).", "r²SCAN relaxation in our DFT code, 128 runs (163 atoms): 132 to 800 s each on 16 vCPUs (AMD EPYC, Intel Xeon).", "HSE06 single point in our DFT code, 4 runs (163 atoms): 485 to 1,202 s each on 16 vCPUs (AMD EPYC, Intel Xeon)."]}